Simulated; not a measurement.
{"formula": "HgSe", "space_group": "F-43m", "property": "core-level shift in X-ray photoemission", "of": {"line": "Se 3d", "reference": "2H-NbSe₂, in space group 194"}, "method": {"name": "r²SCAN without spin–orbit coupling, with a core electron taken out of one atom in a supercell of 32 atoms, and the valence electrons relaxed (ΔSCF). Our own script subtracts the reference crystal's result", "program": "VASP 6.6.1", "known_error": "In our tests on 43 lines of metals it missed the measured shifts by 0.3 eV on average, and Pd's and Pt's in intermetallics were about 0.6 too high."}, "notes": ["A positive shift is a higher binding energy than the reference's. The initial-state part is from the level's depth in the ground state, and the screening part is positive where the hole is screened less well than in the reference. Satellites, vibrations and surfaces are left out.", "The level's depth is from the crystal's own cell, and the screening part from two runs of the supercell with the same settings, with the hole and without. There the hole's atom is a species of its own, and the others may have softer PAW files.", "The reference was calculated at its measured structure.", "The remaining notes are on the crystal's structure and ground state.", "A real form can lie above another if it is made at high pressure or temperature. DFT can also misrank two forms, as r²SCAN puts rutile above anatase, and hcp Co above bcc."], "caution": "Some of these results are doubtful; see the notes after them.", "structure": {"cell": {"a": 6.144}, "sites": [["Hg", "4a", 0, 0, 0], ["Se", "4c", 0.25, 0.25, 0.25]], "relaxed_in": "r²SCAN+rVV10", "starting_structure": "a measured one from the Crystallography Open Database"}, "values": {"binding_energy_from_the_fermi_level_eV": 53.35, "binding_energy_shift_eV": 0.25, "initial_state_part_eV": 0.32, "screening_part_eV": -0.07, "counted_from": "the Fermi level", "reference_counted_from": "the Fermi level"}, "ground_state": {"method": "r²SCAN+rVV10", "program": "our DFT code", "energy_above_hull_meV_per_atom": 24, "magnetic_order": "none"}, "notes_on_the_results": {"notes": ["The crystal has too few states at the Fermi level to take the hole's electron, so the supercell is left charged, with no correction for that. The energies may be too low by 0.1 to 0.3 eV.", "The remaining notes are on the crystal's structure and ground state.", "The crystal lies 24 meV per atom above another structure of this formula, one from the Materials Project in space group P3_221.", "The ground state's bands, in r²SCAN+rVV10, touch or overlap only slightly, and that functional can close a real gap."]}, "run_times": {"this_property": ["VASP, r²SCAN ground state with its core levels, 2 runs: 24 s (2 atoms, 15×15×15 k-mesh) and 56 s (6 atoms, 784 k-points) on 16 vCPUs.", "VASP, r²SCAN ΔSCF core-level binding energy from a ground state and a core-hole run, 3 runs (3×3×3 k-mesh): from 68 s (32 atoms) to 11 min (54 atoms) on 16 vCPUs, summing to 14 min.", "Together these used 4.2 vCPU-hours.", "Its runs, timed or not, include those on its reference."]}}